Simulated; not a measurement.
{"material": "amorphous Si₇₆La₂₄ oxynitride with 66% N", "family": "silicate glasses and oxynitrides", "design": {"base": "Si", "second": "La", "second_percent": 24, "third": null, "third_percent": 0, "fourth": null, "fourth_percent": 0, "nitrogen": 66}, "nominal_atomic_percent": {"La": 9.94, "N": 38.65, "O": 19.91, "Si": 31.49}, "method": "One cell of this glass, which learned potentials quenched from the melt and DFT then relaxed. One cell's values scatter about the glass's. Springs kept the hot anions from pairing. So fast a quench leaves more disorder than a real glass has, and the composition may really crystallise or unmix. VASP then calculated the cells in r²SCAN+rVV10 at one k-point, without spin. A cell counts as relaxed if no force is over 0.15 eV/Å. A learned potential proposes how the ions follow a strain or a field, and directions in which it slides are pinned. That can leave one cell's modulus a fifth too high. The moduli are Voigt's averages, an upper bound. Neighbours are counted within 1.32 times the cation's usual distance to its three nearest anions, and their means are over the cations. The mean bond length averages each kind of bond's median. The formation energy is from the elements' crystals and molecules, whose runs had their own cutoff and k-meshes, with no correction. The electrons' responses are plain r²SCAN's. The spectrum is of independent electrons on a finer mesh, with the empty bands raised by HSE06's shift. Tauc's line is fitted where α is 30,000 to 200,000 per cm, and no gap is given where it ends well below the cells' lowest transitions. The index is at 633 nm, from ε∞ in a finite field, with that spectrum's dispersion.", "check_against_measurements": {"summary": "Against measurements on dense films and bulk glasses of oxides and oxynitrides, this method's mean error, and its root-mean-square error in a change, were: density 1% low and 5% (45 cases); Young's modulus 18% low and 21% (29 cases); index 1% high and 3% (34 cases); dielectric constant κ 3% low and 37% (76 cases); Tauc gap 13% low and 23% (31 cases, and 1 with no value). Over amorphous materials of all sorts, they were 1% high and 2% for 50 bond lengths, and 1% high and 13% for 53 coordination numbers. No formation energy or thermal conductivity was compared.", "properties": {"density": {"bar": "met", "least_change_taken_as_resolved": "12%"}, "Young's modulus": {"bar": "missed, with an error in a change of 21% (23% among films), against a bar of 11% and 64% for predicting no change", "least_change_taken_as_resolved": "26%"}, "refractive index": {"bar": "missed, with an error in a change of 4.1% among films, against a bar of 3.5% and 19% for predicting no change", "least_change_taken_as_resolved": "7%"}, "dielectric constant κ": {"bar": "missed, with an error in a change of 37% (45% among films), against a bar of 15% and 90% for predicting no change", "least_change_taken_as_resolved": "45%"}, "Tauc gap": {"bar": "missed, with an error in a change of 23%, against a bar of 9% and 39% for predicting no change", "least_change_taken_as_resolved": "26%"}, "mean bond length": {"bar": "missed, with an error in a change of 2.7% among films, against a bar of 2% and 22% for predicting no change", "least_change_taken_as_resolved": "4%"}, "mean coordination number": {"bar": "missed, with an error in a change of 13% (15% among films), against a bar of 10% and 69% for predicting no change", "least_change_taken_as_resolved": "17%"}}}, "atoms_in_the_cell": {"La": 10, "N": 40, "O": 19, "Si": 32}, "density_g_per_cm3": 4.001, "youngs_modulus_gpa": 153.06, "mean_coordination": 4.667, "mean_bond_length_angstrom": 2.04, "formation_energy_ev_per_atom": -1.85, "static_dielectric_constant": 12.443, "refractive_index": 2.033, "tauc_gap_ev": 4.329, "bulk_modulus_gpa": 121.198, "shear_modulus_gpa": 59.348, "electronic_dielectric_constant": 4.0, "hse06_gap_between_levels_at_gamma_ev": 3.779, "failures": [], "structure_from_the_learned_potential": {"cubic_cell_side_angstrom": 10.95, "positions_angstrom": {"La": [[1.426, 6.259, 10.115], [6.401, 0.077, 1.61], [6.213, 4.248, 2.604], [2.345, 8.668, 1.617], [8.919, 2.294, 8.827], [9.825, 7.809, 2.69], [8.706, 9.969, 10.053], [0.421, 3.904, 6.319], [2.897, 2.99, 1.794], [2.681, 6.907, 5.671]], "N": [[6.953, 2.437, 4.772], [9.036, 0.259, 1.488], [7.212, 0.806, 10.264], [1.935, 4.887, 4.727], [5.08, 7.308, 4.856], [3.016, 3.244, 8.253], [1.304, 3.84, 10.731], [8.535, 0.071, 5.075], [7.441, 3.981, 7.342], [10.471, 7.384, 9.522], [4.936, 2.776, 6.153], [4.321, 5.622, 6.887], [8.464, 7.616, 0.58], [9.48, 6.115, 6.994], [3.413, 0.68, 7.222], [8.859, 8.174, 4.894], [4.37, 9.1, 2.836], [0.252, 10.692, 6.004], [0.109, 10.031, 3.123], [3.826, 10.163, 9.806], [8.315, 5.561, 9.386], [4.682, 2.747, 3.224], [0.539, 3.986, 2.495], [8.376, 8.365, 8.251], [1.226, 10.106, 8.62], [10.497, 6.131, 4.347], [9.347, 2.357, 3.314], [6.501, 3.491, 10.366], [2.771, 9.313, 6.829], [6.136, 6.174, 0.026], [4.679, 0.334, 4.647], [2.104, 1.222, 10.15], [3.312, 0.248, 1.695], [10.345, 5.656, 0.568], [3.755, 7.582, 10.788], [0.082, 8.03, 6.782], [9.567, 2.169, 6.091], [0.568, 9.984, 0.449], [6.148, 9.032, 0.211], [2.434, 10.406, 4.393]], "O": [[6.827, 9.369, 3.709], [5.404, 1.855, 8.535], [0.505, 1.472, 1.826], [1.901, 5.628, 7.868], [10.348, 0.861, 9.95], [9.559, 3.029, 0.677], [6.792, 6.652, 7.069], [3.891, 5.277, 9.607], [5.546, 8.443, 8.581], [0.893, 1.69, 4.302], [4.054, 5.052, 1.29], [6.321, 4.932, 5.114], [1.35, 6.719, 2.544], [6.727, 9.278, 6.315], [0.393, 2.822, 8.407], [6.364, 7.23, 2.386], [7.216, 2.282, 1.824], [4.69, 1.628, 0.083], [9.107, 0.133, 7.833]], "Si": [[4.418, 6.011, 0.029], [0.762, 0.044, 10.032], [8.535, 1.797, 4.753], [3.433, 10.666, 5.796], [3.749, 10.618, 3.269], [6.504, 3.529, 6.045], [8.79, 1.941, 1.701], [0.938, 9.501, 7.022], [9.93, 7.1, 5.597], [4.857, 8.766, 10.081], [5.208, 1.98, 4.627], [9.843, 7.572, 7.996], [3.471, 0.506, 10.947], [1.682, 2.789, 9.407], [5.606, 8.203, 3.54], [2.917, 10.342, 8.3], [9.352, 6.569, 10.516], [6.805, 7.592, 0.801], [6.953, 4.979, 10.158], [8.035, 5.498, 7.639], [6.87, 8.32, 7.611], [7.805, 9.48, 5.056], [9.657, 0.456, 6.37], [3.394, 4.931, 8.069], [10.858, 4.09, 0.803], [0.897, 5.433, 3.533], [10.725, 10.884, 1.691], [4.176, 2.175, 7.543], [0.067, 2.432, 3.104], [0.813, 10.896, 4.392], [5.574, 6.152, 5.934], [6.017, 1.925, 10.025]]}}, "structure_relaxed_by_dft": {"cubic_cell_side_angstrom": 10.936, "positions_angstrom": {"La": [[1.446, 6.284, 10.109], [6.357, 0.094, 1.615], [6.221, 4.252, 2.579], [2.334, 8.648, 1.632], [8.884, 2.304, 8.833], [9.797, 7.821, 2.673], [8.66, 9.944, 10.055], [0.449, 3.89, 6.328], [2.889, 2.987, 1.814], [2.662, 6.917, 5.651]], "N": [[6.952, 2.44, 4.77], [9.027, 0.246, 1.489], [7.18, 0.801, 10.232], [1.917, 4.882, 4.738], [5.064, 7.321, 4.854], [2.973, 3.252, 8.213], [1.327, 3.853, 10.734], [8.533, 0.074, 5.069], [7.409, 3.988, 7.349], [10.46, 7.381, 9.516], [4.916, 2.782, 6.124], [4.313, 5.628, 6.87], [8.454, 7.593, 0.595], [9.475, 6.103, 6.99], [3.421, 0.679, 7.211], [8.842, 8.158, 4.882], [4.384, 9.098, 2.8], [0.261, 10.681, 5.999], [0.128, 10.001, 3.112], [3.818, 10.15, 9.804], [8.329, 5.535, 9.383], [4.693, 2.725, 3.197], [0.547, 3.977, 2.498], [8.362, 8.339, 8.246], [1.222, 10.083, 8.61], [10.445, 6.097, 4.325], [9.352, 2.341, 3.31], [6.512, 3.477, 10.389], [2.776, 9.302, 6.827], [6.132, 6.159, 0.019], [4.67, 0.333, 4.638], [2.087, 1.224, 10.112], [3.315, 0.259, 1.698], [10.338, 5.658, 0.597], [3.749, 7.561, 10.772], [0.094, 8.006, 6.761], [9.556, 2.17, 6.099], [0.578, 9.968, 0.445], [6.143, 9.016, 0.215], [2.441, 10.346, 4.398]], "O": [[6.828, 9.357, 3.688], [5.379, 1.915, 8.528], [0.506, 1.463, 1.815], [1.898, 5.659, 7.867], [10.311, 0.848, 9.94], [9.562, 3.027, 0.665], [6.789, 6.654, 7.046], [3.898, 5.243, 9.594], [5.538, 8.449, 8.564], [0.932, 1.672, 4.285], [4.053, 5.042, 1.292], [6.322, 4.942, 5.095], [1.357, 6.715, 2.566], [6.718, 9.282, 6.299], [0.355, 2.852, 8.438], [6.361, 7.197, 2.393], [7.224, 2.274, 1.823], [4.66, 1.643, 0.079], [9.107, 0.114, 7.837]], "Si": [[4.42, 5.992, 0.023], [0.746, 0.042, 10.011], [8.534, 1.801, 4.75], [3.44, 10.641, 5.793], [3.747, 10.599, 3.264], [6.487, 3.536, 6.036], [8.796, 1.929, 1.692], [0.942, 9.483, 7.013], [9.909, 7.077, 5.583], [4.85, 8.754, 10.072], [5.214, 1.972, 4.611], [9.839, 7.563, 7.987], [3.443, 0.51, 10.935], [1.672, 2.806, 9.407], [5.598, 8.195, 3.528], [2.915, 10.335, 8.296], [9.35, 6.555, 10.511], [6.792, 7.572, 0.803], [6.943, 4.961, 10.126], [8.031, 5.496, 7.639], [6.86, 8.318, 7.594], [7.8, 9.474, 5.041], [9.651, 0.457, 6.374], [3.387, 4.937, 8.052], [10.863, 4.091, 0.807], [0.879, 5.42, 3.535], [10.713, 10.859, 1.684], [4.155, 2.192, 7.516], [0.081, 2.418, 3.101], [0.828, 10.862, 4.389], [5.562, 6.155, 5.918], [5.992, 1.934, 10.018]]}}, "run_times": ["melt and quench on the learned potential PET-MAD-S 1.6 (with VASP's single points, to correct its pressure), 6 runs (99 to 104 atoms): 3,523 to 9,065 s each on 4 vCPUs (AMD EPYC, Intel Xeon).", "r²SCAN+rVV10 relaxation in VASP, 6 runs (99 to 104 atoms): 258 to 1,079 s each on 16 vCPUs (AMD EPYC, Intel Xeon).", "r²SCAN response to a field in VASP, 4 runs (99 to 101 atoms): 1,915 to 2,732 s each on 16 vCPUs (AMD EPYC).", "r²SCAN+rVV10 force constants in VASP, 4 runs (99 to 101 atoms): 719 to 1,034 s each on 16 vCPUs (AMD EPYC).", "r²SCAN+rVV10 elastic constants in VASP, 6 runs (99 to 104 atoms): 800 to 1,366 s each on 16 vCPUs (AMD EPYC, Intel Xeon).", "HSE06 levels in VASP, 4 runs (99 to 101 atoms): 146 to 227 s each on 16 vCPUs (AMD EPYC, Intel Xeon).", "r²SCAN optical spectrum in VASP, 4 runs (99 to 101 atoms): 506 to 1,023 s each on 16 vCPUs (AMD EPYC, Intel Xeon)."]}